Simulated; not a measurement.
{"formula": "FePt", "space_group": "Pmma", "property": "relaxed structure and formation energy", "method": {"name": "r²SCAN", "program": "our DFT code", "known_error": "On magnetic metals in our tests, it missed measured formation enthalpies by 0.08 eV per atom and volumes by 2% on average. Its competing phases and elements may have used any of our builds. Put on one zero, their energies agreed within 0.13 meV per atom in nine of ten, but about one magnetic run in fifty ended in another state."}, "notes": ["A learned potential took the relaxation's first steps, and DFT finished it. No distortion of lower symmetry was looked for, except any that an order of spins or orbitals brings, so the crystal may be unstable against one.", "The values with spin–orbit coupling rest on a further run, with no atom moved and the spins started along c. All the others leave it out. In our tests on six compounds, our DFT code and VASP differed by 0.01 eV per atom on average in the coupling's effect on the formation energy.", "The hull is built from a list of measured and predicted phases of these elements, in the same method. Most of those were relaxed by a learned potential and then loosely by DFT, which in a few left the potential's cell as it was.", "In our tests the cohesive energies of 22 transition metals missed by 0.4 eV per atom on average, and a compound carries its elements' errors in proportion.", "The states at the Fermi level are averaged over about 0.1 eV.", "The formation energy is relative to ferromagnetic bcc Fe and fcc Pt.", "r²SCAN puts the magnetic metals Cr, Fe and Co too low in energy beside many of their compounds, so one that has been made can seem unstable, most of all where that element is among its competing phases. In our tests, the formation energies of CoSb, Co₂P, Zr₂Co, HfCo₂, FeGe, FeSi and Cr₃Si lay about 0.1 to 0.2 eV per atom above measured ones, but those of Pt's alloys with Cr or Fe (CrPt₃, FePt, FePt₃ and Fe₃Pt) lay about as far below.", "r²SCAN can give a metal moments that are too large, or that the real one lacks, and can choose the wrong order."], "values": {"formation_energy_eV_per_atom": -0.3, "energy_above_hull_meV_per_atom": 41, "cohesive_energy_eV_per_atom": 5.47, "band_gap_eV": 0.0, "states_at_fermi_level_per_eV_per_atom": 0.52, "unenhanced_sommerfeld_coefficient_mJ_per_K2_per_mol_of_atoms": 1.23, "density_g_per_cm3": 14.88, "volume_Å3_per_atom": 14.0, "magnetic_order": "ferromagnetic", "kind_of_order_is_decided_in_this_method": true, "net_moment_μB_per_formula_unit": 3.63, "formation_energy_with_spin_orbit_eV_per_atom": -0.286, "band_gap_with_spin_orbit_eV": 0.0, "states_at_fermi_level_with_spin_orbit_per_eV_per_atom": 0.53, "dimensions_of_bonding": 3, "is_polar": false, "nearest_neighbours_Å": {"Fe–Pt": 2.67}, "neighbours": {"Fe": "8 Pt (6 at 2.67 and 2 at 2.70 Å) and 4 Fe (2 at 2.72 and 2 at 2.82 Å) [anticuboctahedron]", "Pt": "8 Fe (6 at 2.67 and 2 at 2.70 Å) and 4 Pt (2 at 2.72 and 2 at 2.84 Å) [anticuboctahedron]"}, "lowest_mixture_of_other_formulas": [{"formula": "Fe3Pt2", "space_group": "P4/mmm", "share_of_atoms": 0.556, "formation_energy_eV_per_atom": -0.271, "structure_is_by_analogy": true}, {"formula": "Fe3Pt5", "space_group": "Cmmm", "share_of_atoms": 0.444, "formation_energy_eV_per_atom": -0.318, "structure_is_from": "Alexandria"}], "energy_above_that_mixture_meV_per_atom": -8}, "measured": ["Measured on PtFe (P4/mmm): band gap 0 eV (metallic, no gap).", "Measured on PtFe (tetraferroplatinum, tetragonal, P4/mmm): density 15.16 g/cm³.", "Measured on PtFe (tetraferroplatinum, P4/mmm): density 15.07 g/cm³.", "Measured on FePt (P4/mmm): formation enthalpy -46 kJ/mol, or -0.2384 eV/atom (high-temperature direct synthesis calorimetry).", "Measured on FePt (P4/mmm): formation enthalpy -45.9 kJ/mol (give or take 0.02).", "Measured on FePt (P4/mmm): net moment 1.7 μB/atom.", "Measured on FePt (L1_0, P4/mmm): saturation moment per atom 1.7 μB (approximate value, magnetometry).", "Measured on FePt (P4/mmm): volume 13.80 Å³/atom (diffraction).", "Measured on FePt (P4/mmm): volume 13.70 Å³/atom (diffraction)."], "structure": {"cell": {"a": 4.455, "b": 2.716, "c": 4.627}, "sites": [["Fe", "2e", 0.25, 0, 0.1864], ["Pt", "2f", 0.25, 0.5, 0.6902]], "relaxed_in": "r²SCAN", "before_relaxation": {"source": "a calculated one from the Alexandria database", "space_group": "Cmcm", "cell": {"a": 2.731, "b": 10.053, "c": 4.098}, "sites": [["Fe", "4c", 0, 0.0687, 0.25], ["Pt", "4c", 0, 0.3331, 0.25]]}}, "notes_on_the_results": {"notes": ["The crystal's relaxation began in space group Cmcm with 4 atoms in the primitive cell, and didn't keep that symmetry.", "The crystal lies 41 meV per atom above another structure of this formula, a measured one (COD 1540807) in space group P4/mmm. That structure has a formation energy of −0.341 eV per atom and 13.9 Å³ per atom, and is listed with 2 atoms in its primitive cell. On its own mesh of k-points, that structure's gap is zero in r²SCAN."]}, "run_times": {"relaxation_and_ground_state": ["The learned potential PET-OMat, first guess at the structure, which DFT may not use (4 atoms): 8 s on 4 vCPUs (AMD EPYC).", "Our DFT code, r²SCAN single point, 23 runs: from 5 s (4 atoms, 648 k-points, light settings) to 16 s (8 atoms, 324 k-points, spin-polarised, light settings) on 4 vCPUs (AMD EPYC), summing to 3.7 min.", "Our DFT code, r²SCAN single point, 12 runs (spin-polarised): from 5 s (8 atoms, 400 k-points, light settings) to 21 s (4 atoms, 3,740 k-points) on 16 vCPUs, summing to 1.9 min.", "Our DFT code, r²SCAN relaxation, 16 runs (spin-polarised): from 7 s (4 atoms, 756 k-points, 6 steps) to 78 s (8 atoms, 768 k-points, 6 steps) on 16 vCPUs, summing to 5.7 min.", "Our DFT code, r²SCAN single point, 9 runs (spin-polarised, light settings): from 10 s (4 atoms, 576 k-points) to 49 s (8 atoms, 288 k-points) on 4 vCPUs (Intel Xeon), summing to 4.1 min.", "Our DFT code, r²SCAN single point with band energies, 2 runs (4 atoms, 3,740 k-points, spin-polarised): 29 s (bands at 480 k-points) and 35 s (bands at 479 k-points) on 16 vCPUs.", "Our DFT code, r²SCAN single point with density of states (4 atoms, 2,662 k-points, spin-polarised): 19 s on 16 vCPUs (AMD EPYC).", "Our DFT code, r²SCAN+SOC single point with density of states (4 atoms, 2,662 k-points): 43 s on 16 vCPUs (AMD EPYC).", "Together these used 3.1 vCPU-hours."]}}